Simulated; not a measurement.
{"property": "XPS core-level shifts at a defect", "host": "silicon", "formula": "Si", "space_group": "Fd-3m", "defect": "As on a site of Si next to N on a site of Si", "symbol": "As_Si–N_Si(0)", "charge": 0, "series": ["Core-level shifts of As in silicon", "Core-level shifts of N in silicon", "Core-level shifts of the host's atoms around a guest on a site of Si next to N on a site of Si in silicon"], "method": "Every value is calculated by DFT, and not measured, in the plane-wave PAW program VASP 6.6.1. The cell has 216 sites, on a lattice from r²SCAN in our DFT code, with one mean-value k-point, a cutoff of 410 eV and the PAW files As_GW, N and Si_GW. The start is the lowest state of this charge in an earlier search of many sites, shapes and spins, in r²SCAN and HSE06. Its relaxation is in the meta-GGA r²SCAN, as a closed shell. That state's bonds, charges and core levels are used to choose at most three atoms, within 5.5 Å of the defect. On that structure, r²SCAN, the screened hybrid HSE06 and the GGA PBEsol give each one's binding energy as the difference of two total energies (ΔSCF), without and with a whole core hole. Its electron leaves the cell, the valence electrons relax, and the atoms and the other core electrons are held. The hole has no spin, and there is no spin–orbit coupling. Such an energy holds a constant of the PAW file, so only its shift is given, from a reference in the same supercell. Our own code aligns each cell with the perfect one by its far atoms' core levels, and takes out the potential of a charged defect's images, as Kumagai and Oba's point charges (Phys. Rev. B 89, 195205) in the crystal's calculated static permittivity. The warm-ups start from neutral atoms' density, which in a charged cell draws a harmless warning from VASP's mixer (BRMIX).", "definitions": "A positive shift is to a higher binding energy. It's that between two peaks of one sample, with one Fermi level, in the limit of few defects. A defect that moves the Fermi level also moves all the peaks together, which isn't counted. A charged defect's own potential is counted, with no screening by free carriers or by a nearby defect of the other sign. The initial-state part is from the Kohn–Sham core level in the ground state, and the screening part is the rest, which is negative where the electrons screen the hole better than at the reference. The final state is the one that an SCF with a closed shell reached, and there are no satellites, widths or intensities. Few atoms lie beside a dilute defect, so a shift doesn't show that its peak could be seen. A small v is a vacancy.", "lab_check": "This method missed its lab check, whose mark was a mean miss of 25%. On 36 shifts of a host's atom with one or two known bonds changed, r²SCAN's mean miss was 0.63 eV, or 56% of the measured shifts' mean size (59% in HSE06 and 52% in PBEsol). Of the 34 that were measured at 0.3 eV or more, it gave 33 the right sign and 1 almost no shift, but it gave the smaller shift of Si–H in silicon the wrong sign. All are lines of O, C, Si, Ge or As, so no metal's line was checked, and none was measured at a lone defect in a bulk crystal. They are of the same bond at a surface, at an interface or in a film, where its strain, screening and charge differ. Our shift was too large in 13 of the 14 where our defect was charged (mostly O–H), and too small in 15 of the 22 where it was neutral. On 6 shifts between two forms of a guest, mostly in heavily doped or implanted samples, r²SCAN's mean miss was 2.55 eV (89%), with every sign right. Most of that miss is from two shifts in SiO₂ between forms of opposite charge, which it made about 2.5 times too large.", "known_error": "In our tests in r²SCAN, a cell about twice as large moved 35 shifts at 16 charged defects by a mean 0.02 eV (1.5% of their mean size) and at most 0.08, and 12 shifts at 6 neutral ones by a mean 0.04 eV (6%) and at most 0.15, at a deep defect in silicon. A cutoff of 600 eV with harder PAW files for the light elements moved 20 shifts by a mean 0.01 eV (0.7%). Like atoms' core levels in the perfect cells differ by up to 0.04 eV, and mostly by under 0.01, so a shift of under 0.1 eV means little. Searching 61 defects again, with three times the random moves, found a lower state at 7 of their 183 stable charges (4%).", "notes": ["With one k-point, atoms that should be alike beside a deep defect in silicon can differ in their places and shifts, and the most shifted of them is the one given. ", "This PAW file for As freezes the shallow 3d shell that holds the hole, which can put its shifts off, above all beside O or F. ", "In our tests on a few gas molecules, the frozen core of this PAW file for Si made Si 2p shifts about 10% larger than all-electron ΔSCF's in PySCF with bonds to F or Cl, and about 20% with bonds to O.", "In the lab check, r²SCAN gave this defect's Si with 3 Si at 2.33 to 2.36 Å and 1 As at 2.38 Å a 2p shift of +0.19 eV from the host's mean line."], "lines": [{"line": "As 3d", "atom": "As1", "which": "the defect's own As", "neighbours_in_r²SCAN": "3 Si at 2.38 Å", "against": "the line of As_Si(+1) in the same crystal", "shift_eV": {"r²SCAN": -1.33, "HSE06": -1.35, "PBEsol": -1.2}, "agreement_between_methods": "The three methods agree on the sign. They span 0.15 eV, or 12% of their mean size.", "parts_in_r²SCAN_eV": {"initial_state": -1.39, "screening": 0.06}, "alignment_and_images_included_in_r²SCAN_eV": -0.25, "reference_sites_in_r²SCAN": [{"neighbours": "4 Si at 2.42 Å"}]}, {"line": "N 1s", "atom": "N2", "which": "the defect's own N", "neighbours_in_r²SCAN": "3 Si at 1.83 Å", "against": "the line of N_Si(-1) in the same crystal", "shift_eV": {"r²SCAN": 0.44, "HSE06": 0.44, "PBEsol": 0.4}, "agreement_between_methods": "The three methods agree on the sign. They span 0.04 eV, or 9% of their mean size.", "parts_in_r²SCAN_eV": {"initial_state": 0.32, "screening": 0.12}, "alignment_and_images_included_in_r²SCAN_eV": 0.21, "reference_sites_in_r²SCAN": [{"neighbours": "3 Si at 1.83 Å"}]}, {"line": "Si 2p", "atom": "Si3", "which": "the Si whose bonds the defect changes most, or one of several such, which is on or near a site of its own, 1.8 Å from the nearest part of the defect", "neighbours_in_r²SCAN": "1 N at 1.83 Å and 3 Si at 2.35 to 2.43 Å", "against": "the line of Si in the perfect crystal", "shift_eV": {"r²SCAN": 0.93, "HSE06": 0.95, "PBEsol": 0.84}, "agreement_between_methods": "The three methods agree on the sign. They span 0.11 eV, or 12% of their mean size.", "parts_in_r²SCAN_eV": {"initial_state": 0.84, "screening": 0.09}, "alignment_and_images_included_in_r²SCAN_eV": -0.03, "reference_sites_in_r²SCAN": [{"neighbours": "4 Si at 2.36 Å"}]}], "structure_in_r²SCAN": {"shape": "One As lies on a 4-fold site of Si, with 3 Si at 2.38 Å. One N lies 0.75 Å from a 4-fold site of Si, with 3 Si at 1.83 Å. Those two atoms are 3.09 Å apart.", "largest_force_eV_per_Å": 0.02, "triplet_above_the_closed_shell_at_this_structure_and_k_point_eV": 1.05, "nearest_and_most_shifted_atoms": {"columns": "atom, x, y and z (Å from the defect's middle), and initial-state shift (eV; As 3d, N 1s and Si 2p) from its own site in the perfect crystal, or for one of the defect's own atoms from its reference", "rows": ["As1 -0.889 0.894 0.890 -1.39", "N2 0.889 -0.894 -0.890 +0.32", "Si3 1.704 -1.705 0.531 +0.84", "Si4 -0.531 -1.706 -1.704 +0.84", "Si5 1.703 0.532 -1.702 +0.84", "Si6 -2.315 2.315 -0.374 +0.21", "Si7 0.375 2.315 2.316 +0.21", "Si8 -2.313 -0.378 2.314 +0.21", "Si9 0.507 -3.198 -3.195 -0.14", "Si10 3.196 -3.198 -0.505 -0.14", "Si11 3.196 -0.507 -3.195 -0.14", "Si12 -2.118 -0.451 -3.053 +0.14", "Si13 -2.119 -3.058 -0.451 +0.14", "Si14 0.451 -3.057 2.119 +0.14", "Si15 3.053 -0.451 2.118 +0.15", "Si16 0.447 2.115 -3.053 +0.14"]}, "references": {"As_Si(+1)": "One As lies on a 4-fold site of Si, with 4 Si at 2.42 Å.", "N_Si(-1)": "One N lies 0.76 Å from a 4-fold site of Si, with 3 Si at 1.83 Å."}, "primitive_cell_Å": ["0.0000 2.7221 -2.7221", "-2.7221 -2.7221 0.0000", "0.0000 2.7221 2.7221"], "supercell_matrix": [[-3, -6, -3], [-3, 0, 3], [-3, 0, -3]], "nearest_image_Å": 16.3}, "run_times": ["r²SCAN relaxation in VASP, with core levels, a triplet's single point and Bader charges (216 atoms): 1,560 s on 16 vCPUs (AMD EPYC).", "r²SCAN relaxation of the perfect cell in VASP, with core levels and Bader charges (216 atoms): 645 s on 16 vCPUs (AMD EPYC).", "r²SCAN relaxation in VASP, with core levels and a triplet's single point, 2 runs (216 atoms): 1,553 to 1,992 s each on 16 vCPUs (AMD EPYC).", "r²SCAN single point in VASP, and its Bader charges in critic2 (216 atoms): 600 s on 16 vCPUs (AMD EPYC).", "r²SCAN single points without a core hole and with each, in VASP, from a semilocal warm-up, 4 runs (216 atoms): 972 to 2,988 s each on 16 vCPUs (AMD EPYC).", "HSE06 single point without a core hole, in VASP, from a semilocal warm-up, 4 runs (216 atoms): 932 to 2,840 s each on 16 vCPUs (AMD EPYC, Intel Xeon).", "HSE06 single point with a core hole, in VASP, from a semilocal warm-up, 6 runs (216 atoms): 1,426 to 2,065 s each on 16 vCPUs (AMD EPYC, Intel Xeon).", "PBEsol single points without a core hole and with each, in VASP, from a semilocal warm-up, 4 runs (216 atoms): 415 to 1,622 s each on 16 vCPUs (AMD EPYC).", "PBEsol single point without a core hole, in VASP, from a semilocal warm-up (216 atoms): 205 s on 16 vCPUs (AMD EPYC)."]}